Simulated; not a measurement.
{"formula": "NiTaO4", "space_group": "P2/c", "property": "electric field gradients and quadrupole couplings", "method": {"name": "r²SCAN+U (U = 2.4 eV on Ni)", "program": "our DFT code", "known_error": "In our tests on 74 crystals, none a known magnet or with a U, 83 quadrupole couplings lay typically 10% from the measured ones, but small ones can be far off, and in four salts with nearly degenerate d orbitals Fe's Mössbauer splittings were mostly 1.6 to 3 times too large."}, "notes": ["The gradients are for atoms at rest. Vzz is the tensor's principal value of largest size. A coupling is the size of eQVzz/h, for the isotope's tabulated quadrupole moment Q (Stone, IAEA, INDC(NDS)-0833, 2021). A site's number counts its element's sites in the structure's order.", "Spin–orbit coupling is left out, which can move the gradients at and beside Ta. In our tests it moved some heavy elements' by next to nothing, and Bi's in Bi₂Se₃ by over half.", "The gradient at Ni is less sure than the known error says. In our repeats of gradients over 0.3 × 10²¹ V/m² that passed our other checks, our DFT code's and VASP's sizes differed by over a quarter at 17 of 48 sites of Ni and 12 of 44 of Ir, against 4% of all others.", "The gradients are those of the magnetic state, whose order, uneven filling of the orbitals or slight distortion can give a site a gradient or an asymmetry that the structure's symmetry forbids. Where it makes a site's atoms differ, the largest is given. An NQR line leaves out the hyperfine field of that order, which would split it.", "The remaining notes are on the crystal's structure and ground state.", "In our tests on oxides, the gap in r²SCAN with a U missed measured ones by 0.5 eV on average, and was about as often too wide as too narrow.", "r²SCAN+U can choose the wrong magnetic order, or give one to a crystal that really has none."], "caution": "The crystal's structure or ground state is in some doubt; see the notes after the results.", "structure": {"cell": {"a": 4.524, "b": 5.446, "c": 5.067, "beta": 93.75}, "sites": [["Ni", "2e", 0, 0.1481, 0.25], ["Ta", "2f", 0.5, 0.6829, 0.25], ["O", "4g", 0.231, 0.1034, 0.909], ["O", "4g", 0.2692, 0.3862, 0.4137]], "relaxed_in": "r²SCAN+U (U = 2.4 eV on Ni)", "starting_structure": "a calculated one from the Open Quantum Materials Database"}, "values": {"sites": {"Ni": {"Vzz_1e21_V_per_m2": -4.52, "asymmetry": 0.01, "isotope": "61Ni", "quadrupole_coupling_size_MHz": 17.7, "highest_NQR_line_MHz": 8.85}, "Ta": {"Vzz_1e21_V_per_m2": 15.2, "asymmetry": 0.52, "isotope": "181Ta", "quadrupole_coupling_size_MHz": 1167, "highest_NQR_line_MHz": 243}, "O1": {"Vzz_1e21_V_per_m2": 7.99, "asymmetry": 0.68, "Vzz_axis": "towards a neighbouring Ni", "isotope": "17O", "quadrupole_coupling_size_MHz": 4.95, "highest_NQR_line_MHz": 1.38}, "O2": {"Vzz_1e21_V_per_m2": 7.9, "asymmetry": 0.52, "Vzz_axis": "towards a neighbouring Ni", "isotope": "17O", "quadrupole_coupling_size_MHz": 4.89, "highest_NQR_line_MHz": 1.4}}}, "ground_state": {"method": "r²SCAN+U", "program": "our DFT code", "energy_above_hull_meV_per_atom": 100, "magnetic_order": "ferromagnetic"}, "notes_on_the_results": {"notes": ["By Löwdin's projections, O1's p orbital along the axis of Vzz holds 1.53 electrons, and the two across it 1.72 each on average; O2's p orbital along the axis of Vzz holds 1.55 electrons, and the two across it 1.71 each on average. These counts move charge from anions to cations, so they compare only between sites with like neighbours, and to about 0.03 electron. In our tests an imbalance of under 0.2 electron followed the gradient poorly.", "The remaining notes are on the crystal's structure and ground state.", "Another structure of this formula, one built by analogy with a form of FeTaO₄, in space group I4_1md, lies 10 meV per atom below the crystal.", "The electrons with a U may settle in several states, and this is the lowest that a search found in this cell."]}, "run_times": {"this_property": ["Our DFT code, r²SCAN+U single point with electric field gradients (12 atoms, 336 k-points, spin-polarised): 25 s on 16 vCPUs (AMD EPYC).", "Our DFT code, r²SCAN+U single point (12 atoms, 336 k-points, spin-polarised): 29 s on 16 vCPUs (AMD EPYC).", "Together these used 14 vCPU-minutes."]}}